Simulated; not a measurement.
{"formula": "InSe3", "space_group": "P1", "property": "orbital make-up of the electronic states", "method": {"name": "r²SCAN+rVV10, with Löwdin's projections of the states", "program": "our DFT code", "known_error": "In our tests on 61 crystals, our DFT code and VASP agreed within 0.05 eV on a centre and 1 point on a share nine times in ten, but another choice of orbitals often changes a share by 10 to 60% of itself, and typically moves a centre by 0.1 eV, or by 0.3 for an early metal's d and 0.7 for a metal's p."}, "notes": ["Our DFT code projects the states on free atoms' orbitals, made orthogonal by Löwdin's method, and our own script averages over energy, so counts and shares are approximate.", "A shell's centre is the mean energy of the middle 80% of its filled states, over all its element's atoms, and its marks are the means around their 10% and 90% points. Its count includes its share of the bonds, so a formally empty shell has one too.", "Energies are from the valence-band top, and states are counted down to −17 eV. A shell may have gaps between its marks, so its centre is a mean and needn't be a level. Weight in a distant band can pull a mark far out, and the centre too.", "The shares of the highest filled and the lowest empty state are means over any states that are degenerate with them. Those within 0.3 eV can differ, since a flatter band nearby can outweigh that state.", "The rest of the states lies in shells that aren't named, such as most elements' outer s, or in no orbital, as between the atoms.", "These states are calculated without spin–orbit coupling, which would split In 5p and Se 4p."], "caution": "The crystal's structure or ground state is in some doubt; see the notes after the results.", "structure": {"cell": {"a": 4.08, "b": 6.962, "c": 8.953, "alpha": 69.69, "beta": 78.94, "gamma": 77.81}, "sites": [["In", "1a", 0, 0, 0], ["In", "1a", 0.4384, 0.7102, 0.3878], ["Se", "1a", 0.03, 0.6368, 0.2178], ["Se", "1a", 0.0359, 0.0206, 0.7051], ["Se", "1a", 0.2864, 0.4695, 0.6763], ["Se", "1a", 0.3289, 0.1021, 0.3473], ["Se", "1a", 0.3964, 0.2156, 0.0603], ["Se", "1a", 0.8138, 0.7211, 0.724]], "relaxed_in": "r²SCAN+rVV10", "starting_structure": "a calculated one from the Alexandria database"}, "values": {"filled_shells": {"In 5s": {"electrons_per_atom": 1.1, "centre_eV": -6.16, "lower_mark_eV": -12.3, "upper_mark_eV": -2.8}, "In 5p": {"electrons_per_atom": 1.6, "centre_eV": null, "lower_mark_eV": null, "upper_mark_eV": -1.6}, "Se 4p": {"electrons_per_atom": 4.3, "centre_eV": -2.92, "lower_mark_eV": -6.1, "upper_mark_eV": -0.8}}, "shares_within_0.3_eV_of_the_valence_band_top_percent": {"Se 4p": 92, "In 5p": 4, "In 5s": 1, "the rest": 2}, "shares_within_0.3_eV_of_the_conduction_band_bottom_percent": {"Se 4p": 55, "In 5s": 24, "In 5p": 7, "the rest": 14}, "shares_of_the_highest_filled_state_percent": {"Se 4p": 93, "In 5p": 4, "In 5s": 1, "the rest": 2}, "shares_of_the_lowest_empty_state_percent": {"Se 4p": 49, "In 5s": 31, "In 5p": 5, "the rest": 14}}, "ground_state": {"method": "r²SCAN+rVV10", "program": "our DFT code", "energy_above_hull_meV_per_atom": 63, "magnetic_order": "none"}, "notes_on_the_results": {"notes": ["Part of In 5p lies far down, among the s bands, which pull its lower mark down to −14.2 eV, and can pull its centre too, which comes out at −5.71 eV, so neither is given as a value.", "The remaining notes are on the crystal's structure and ground state.", "At its size, the gap in r²SCAN+rVV10 is typically 20 to 40% too narrow, by our tests, and can be under half the real one."]}, "run_times": {"this_property": ["Our DFT code, r²SCAN+rVV10 single point with density of states (8 atoms, 84 k-points, 882-point k-mesh for the density of states): 69 s on 16 vCPUs (AMD EPYC)."]}}